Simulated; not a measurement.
{"formula": "Rb2SiTeSe2", "space_group": "C2/m", "property": "orbital make-up of the electronic states", "method": {"name": "r²SCAN+rVV10, with Löwdin's projections of the states", "program": "our DFT code", "known_error": "In our tests on 61 crystals, our DFT code and VASP agreed within 0.05 eV on a centre and 1 point on a share nine times in ten, but another choice of orbitals often changes a share by 10 to 60% of itself, and typically moves a centre by 0.1 eV, or by 0.3 for an early metal's d and 0.7 for a metal's p."}, "notes": ["Our DFT code projects the states on free atoms' orbitals, made orthogonal by Löwdin's method, and our own script averages over energy, so counts and shares are approximate.", "A shell's centre is the mean energy of the middle 80% of its filled states, over all its element's atoms, and its marks are the means around their 10% and 90% points. Its count includes its share of the bonds, so a formally empty shell has one too.", "Energies are from the valence-band top, and states are counted down to −17 eV. A shell may have gaps between its marks, so its centre is a mean and needn't be a level. Weight in a distant band can pull a mark far out, and the centre too.", "The shares of the highest filled and the lowest empty state are means over any states that are degenerate with them. Those within 0.3 eV can differ, since a flatter band nearby can outweigh that state.", "These states are calculated without spin–orbit coupling, which would split Rb 4p, Se 4p and Te 5p.", "The remaining notes are on the crystal's structure and ground state.", "The gap in r²SCAN+rVV10 is typically 20 to 30% too narrow, by our tests."], "caution": "Some of these results are doubtful; see the notes after them.", "structure": {"cell": {"a": 13.928, "b": 7.215, "c": 10.182, "beta": 124.95}, "sites": [["Rb", "4i", 0.0775, 0, 0.3647], ["Rb", "4i", 0.2834, 0, 0.1611], ["Si", "4i", 0.3846, 0, 0.8224], ["Te", "4i", 0.3971, 0, 0.5912], ["Se", "4g", 0, 0.2586, 0], ["Se", "4i", 0.2079, 0, 0.7742]], "relaxed_in": "r²SCAN+rVV10", "starting_structure": "a calculated one from the Open Quantum Materials Database"}, "values": {"filled_shells": {"Rb 4p": {"electrons_per_atom": 6.0, "centre_eV": -10.77, "lower_mark_eV": -11.0, "upper_mark_eV": -10.5}, "Si 3p": {"electrons_per_atom": 2.3, "centre_eV": null, "lower_mark_eV": null, "upper_mark_eV": -2.5}, "Te 5s": {"electrons_per_atom": 1.8, "centre_eV": -9.84, "lower_mark_eV": -11.0, "upper_mark_eV": -5.8}, "Te 5p": {"electrons_per_atom": 4.8, "centre_eV": -1.07, "lower_mark_eV": -3.6, "upper_mark_eV": -0.3}, "Se 4p": {"electrons_per_atom": 4.8, "centre_eV": -2.15, "lower_mark_eV": -5.3, "upper_mark_eV": -0.6}}, "shares_within_0.3_eV_of_the_valence_band_top_percent": {"Te 5p": 73, "Se 4p": 23, "the rest": 3}, "shares_within_0.3_eV_of_the_conduction_band_bottom_percent": {"Se 4p": 28, "Si 3p": 14, "Te 5p": 8, "the rest": 50}, "shares_of_the_highest_filled_state_percent": {"Te 5p": 86, "Se 4p": 12, "the rest": 2}, "shares_of_the_lowest_empty_state_percent": {"Se 4p": 25, "Si 3p": 14, "Te 5p": 6, "the rest": 55}}, "ground_state": {"method": "r²SCAN+rVV10", "program": "our DFT code", "energy_above_hull_meV_per_atom": 1, "magnetic_order": "none"}, "notes_on_the_results": {"notes": ["Part of Si 3p lies far down, among the s bands, which pull its lower mark down to −12.8 eV, and can pull its centre too, which comes out at −5.47 eV, so neither is given as a value.", "The highest energy at which Rb 4p holds most of the states is −10.59 eV, and the next band begins 0.25 eV above that.", "The rest of the states lies in shells that aren't named, such as most elements' outer s, or in no orbital, as between the atoms. At the conduction-band bottom it is so large that the named shells are a poor description. Most metals' empty p shells aren't projected on, so their neighbours' counts and shares take in part of that weight."]}, "run_times": {"this_property": ["Our DFT code, r²SCAN+rVV10 single point with density of states (12 atoms, 4×4×4 k-mesh, 9×9×9 k-mesh for the density of states): 29 s on 16 vCPUs (AMD EPYC)."]}}